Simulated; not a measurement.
{"formula": "Ba2IrO3", "space_group": "Immm", "property": "phonon-limited electrical resistivity", "method": {"name": "Harmonic phonons and their coupling to the electrons by linear response in r²SCAN, without spin–orbit coupling, and then the Boltzmann equation, whose result our own script scales to the converged plasma energy", "program": "dft", "known_error": "In our tests it gave 0.35 to 1.6 times the measured resistivities of 37 compounds, and typically 0.85 times."}, "notes": ["The mesh of phonons stands for a supercell 12 Å wide. The electrons' smearing of 0.4 eV, with which the phonons were calculated, can hide a weak charge-density wave. For the sums over the Fermi surface, the phonons and their coupling were interpolated onto a much denser mesh.", "The resistivity that is given without an axis is the inverse of the conductivity's mean over directions, the mean free path is a mean too, and the plasma energy a root mean square.", "Spin–orbit coupling is left out, which may matter with Ir.", "In our tests on 20 superconductors, λ in r²SCAN was typically 1.5 times the value inferred from experiment."], "caution": "Some of these results are doubtful; see the notes after them.", "values": {"resistivity_300K_microohm_cm": 12, "resistivity_by_axis_300K_microohm_cm": {"a": 4.1, "b": 160, "c": 2900}, "resistivity_rise_300K_percent_per_K": 0.41, "resistivity_77K_microohm_cm": 1.7, "resistivity_of_8nm_wire_along_best_of_three_axes_300K_microohm_cm": 6.0, "current_weighted_mean_free_path_300K_nm": 21, "drude_lifetime_300K_fs": 44, "electronic_thermal_conductivity_by_wiedemann_franz_300K_W_per_m_K": 61, "plasma_energy_eV": 3.0, "plasma_energy_by_axis_eV": {"a": 5.2, "b": 0.75, "c": 0.17}, "root_mean_square_fermi_speed_1e6_m_per_s": 0.48, "states_of_both_spins_at_fermi_level_per_eV_per_atom": 0.27, "electron_phonon_coupling_lambda": 0.08, "transport_electron_phonon_coupling": 0.11, "phonon_energy_below_which_half_of_the_transport_coupling_lies_meV": 17, "phonon_energy_below_which_half_of_the_resistivity_at_77K_lies_meV": 13}, "structure": {"cell": {"a": 3.887, "b": 4.021, "c": 13.399}, "sites": [["Ba", "4i", 0, 0, 0.3537], ["Ir", "2a", 0, 0, 0], ["O", "2b", 0, 0.5, 0.5], ["O", "4i", 0, 0, 0.1557]], "relaxed_in": "r²SCAN", "starting_structure": "a calculated one from the Alexandria database"}, "ground_state": {"method": "r²SCAN", "program": "dft", "energy_above_hull_meV_per_atom": 63, "magnetic_order": "none"}, "notes_on_the_results": {"notes": ["In μΩ cm, the resistivity is 1207 times the transport coupling, λ_tr, over the square of the plasma energy in eV, times 0.86 for how fully 300 K excites the phonons, and times 0.98 for the rest: the current favours the states that scatter least, and the bands change within kT of the Fermi level. The rise with temperature and the value at 77 K are by Ziman's formula, which at 77 K lay 10 to 80% above the full Boltzmann equation in our tests.", "The wire is a square one along a, the best of three directions at right angles, whose walls scatter every electron diffusely. Wires in other directions may differ: in our two tests on cubic metals, they gave up to 7% more in NiAl, and about twice as much in ReO₃.", "The mean free path isn't scaled to the converged plasma energy, and its convergence with the mesh for the Fermi surface wasn't checked. With an eighth of the points on the mesh for the Fermi surface, the resistivity comes out 2% lower, and the wire's differs by 1%. The full mesh's density of states is within 3% of the converged one. The phonons' own mesh wasn't refined. The phonons were calculated directly at none of the wavevectors that would double the primitive cell, so an instability there could be missed.", "The remaining notes are on the crystal's structure and ground state.", "Spin–orbit coupling takes the ground state's density of states at the Fermi level from 0.27 to 0.34 per eV per atom."]}, "run_times": {"this_property": ["r²SCAN single point (6 atoms, 120 k-points): 3 s on 4 vCPUs (AMD EPYC 9R45).", "r²SCAN single point (6 atoms, 972 k-points): 5 s on 16 vCPUs (AMD EPYC).", "r²SCAN relaxation (6 atoms, 392 k-points, 2 steps): 11 s on 4 vCPUs (Intel Xeon 6975P-C).", "r²SCAN DFPT electron–phonon coupling with its ground state, Boltzmann resistivity and Eliashberg equations (6 atoms, 405 k-points, 15-point q-mesh, 7,680-point fine k- and q-mesh): 20 min on 60 vCPUs (Intel Xeon).", "Together these used 20 vCPU-hours."]}}